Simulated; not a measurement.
{"formula": "Cr2Ti5O13", "space_group": "P-1", "property": "band gap", "method": {"name": "HSE06, without phonons or spin–orbit coupling", "program": "dft", "known_error": "In our tests on 44 magnetic insulators of 3d metals, HSE06 missed the measured gap, mostly an edge of absorption, by 0.7 eV on average, and was usually too wide."}, "notes": ["Whether the gap is direct is judged in the zone of the magnetic cell, which is twice as large as the crystal's primitive cell and folds its bands.", "Excitations within a partly filled d shell can absorb light far below this gap.", "The remaining notes are on the crystal's structure and ground state.", "r²SCAN+U can choose the wrong magnetic order, or give one to a crystal that really has none."], "structure": {"cell": {"a": 5.464, "b": 7.159, "c": 11.238, "alpha": 96.2, "beta": 90.47, "gamma": 108.61}, "sites": [["Cr", "2i", 0.1856, 0.2055, 0.5483], ["Cr", "2i", 0.1966, 0.7038, 0.5459], ["Ti", "1a", 0, 0, 0], ["Ti", "1c", 0, 0.5, 0], ["Ti", "2i", 0.2165, 0.0039, 0.2956], ["Ti", "2i", 0.2308, 0.5131, 0.306], ["Ti", "2i", 0.3833, 0.74, 0.8457], ["Ti", "2i", 0.3902, 0.2389, 0.8497], ["O", "2i", 0.0297, 0.5741, 0.8351], ["O", "2i", 0.0536, 0.4323, 0.5948], ["O", "2i", 0.1122, 0.2657, 0.9499], ["O", "2i", 0.1259, 0.2614, 0.3757], ["O", "2i", 0.1486, 0.1332, 0.7106], ["O", "2i", 0.2028, 0.9491, 0.4687], ["O", "2i", 0.2447, 0.0961, 0.141], ["O", "2i", 0.2814, 0.9739, 0.9012], ["O", "2i", 0.3213, 0.7847, 0.2462], ["O", "2i", 0.3594, 0.6661, 0.0104], ["O", "2i", 0.4252, 0.8127, 0.6865], ["O", "2i", 0.4486, 0.6495, 0.4402], ["O", "2i", 0.4989, 0.5027, 0.7953]], "relaxed_in": "r²SCAN+U (U = 1 eV on Cr and 1.4 eV on Ti)", "starting_structure": "a calculated one from the Open Quantum Materials Database"}, "values": {"band_gap_eV": 2.81, "gap_type": "indirect", "least_direct_gap_eV": 2.86, "sizes_of_the_largest_moments_within_atomic_spheres_μB": {"Cr": 2.4}}, "ground_state": {"method": "r²SCAN+U", "program": "dft", "energy_above_hull_meV_per_atom": 28, "band_gap_eV": 1.69, "magnetic_order": "antiferromagnetic"}, "run_times": {"this_property": ["HSE06 single point with band energies (80 atoms, 6 k-points, bands at 2 k-points, spin-polarised): 2.1 min on 32 vCPUs (AMD EPYC)."]}}